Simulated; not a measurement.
{"formula": "RhNb4S8", "space_group": "P6_3/mmc", "property": "electric field gradients and quadrupole couplings", "method": {"name": "r²SCAN", "program": "dft", "known_error": "In our tests on 74 crystals, 83 quadrupole couplings of various elements lay typically 10% from the measured ones, and within 25% four times in five, though small ones can be far off."}, "notes": ["The gradients are for atoms at rest. Vzz is the tensor's principal value of largest size. A coupling is the size of eQVzz/h, for the isotope's tabulated quadrupole moment Q (Stone, IAEA, INDC(NDS)-0833, 2021). A site's number counts its element's sites in the structure's order."], "caution": "Some of these results are doubtful; see the notes after them.", "structure": {"cell": {"a": 6.685, "c": 11.998}, "sites": [["Rh", "2a", 0, 0, 0], ["Nb", "2b", 0, 0, 0.25], ["Nb", "6h", 0.4921, 0.9842, 0.25], ["S", "4f", "1/3", "2/3", 0.1154], ["S", "12k", 0.1664, 0.3328, 0.6214]], "relaxed_in": "r²SCAN", "starting_structure": "a guess, made by putting other elements into another crystal's structure, and relaxing or resizing it with learned potentials"}, "values": {"sites": {"Rh": {"Vzz_1e21_V_per_m2": 1.68, "asymmetry": 0.0}, "Nb1": {"Vzz_1e21_V_per_m2": -1.97, "asymmetry": 0.0, "Vzz_axis": "along c", "isotope": "93Nb", "quadrupole_coupling_size_MHz": 15.3, "highest_NQR_line_MHz": 2.54}, "Nb2": {"Vzz_1e21_V_per_m2": -3.16, "asymmetry": 0.15, "Vzz_axis": "along c", "isotope": "93Nb", "quadrupole_coupling_size_MHz": 24.5, "highest_NQR_line_MHz": 4.07}, "S1": {"Vzz_1e21_V_per_m2": -2.74, "asymmetry": 0.0, "isotope": "33S", "quadrupole_coupling_size_MHz": 4.6, "highest_NQR_line_MHz": 2.3}, "S2": {"Vzz_1e21_V_per_m2": 6.75, "asymmetry": 0.29, "isotope": "33S", "quadrupole_coupling_size_MHz": 11.3, "highest_NQR_line_MHz": 5.74}}}, "ground_state": {"method": "r²SCAN", "program": "dft", "energy_above_hull_meV_per_atom": 0, "magnetic_order": "none"}, "notes_on_the_results": {"notes": ["By Löwdin's projections, Nb1's d orbitals hold 4.13 electrons, and dxy + dx²−y² − (dxz + dyz)/2 − dz² is +0.09, with z along the axis of Vzz; Nb2's d orbitals hold 4.17 electrons, and dxy + dx²−y² − (dxz + dyz)/2 − dz² is +0.07, with z along the axis of Vzz. These counts move charge from anions to cations, so they compare only between sites with like neighbours, and to about 0.03 electron. A positive imbalance makes Vzz more positive, but uneven p orbitals, which aren't counted, often outweigh it.", "At Rh, S1 and S2, a coarser mesh of k-points may change the gradient by up to a quarter, or by 0.04 × 10²¹ V/m² where it is small."]}, "run_times": {"this_property": ["r²SCAN single point with electric field gradients (26 atoms, 320 k-points): 12 s on 16 vCPUs (AMD EPYC).", "r²SCAN single point with electric field gradients (26 atoms, 144 k-points): 24 s on 4 vCPUs (AMD EPYC).", "r²SCAN single point (26 atoms, 320 k-points): 32 s on 16 vCPUs (AMD EPYC).", "Together these used 13 vCPU-minutes."]}}